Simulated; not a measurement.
{"formula": "CsGaCl4", "space_group": "Pnma", "property": "band gap", "method": {"name": "HSE06, without phonons or spin–orbit coupling, but for the values that name the coupling", "program": "dft"}, "values": {"band_gap_eV": 6.15, "gap_type": "direct", "valence_top_at": "Γ", "conduction_bottom_at": "Γ", "least_direct_gap_eV": 6.15, "band_gap_with_spin_orbit_eV": 6.15}, "structure": {"cell": {"a": 11.607, "b": 7.006, "c": 9.259}, "sites": [["Cs", "4c", 0.1796, 0.25, 0.1707], ["Ga", "4c", 0.0741, 0.25, 0.6927], ["Cl", "4c", 0.2262, 0.25, 0.555], ["Cl", "4c", 0.4136, 0.25, 0.9283], ["Cl", "8d", 0.0835, 0.0002, 0.8334]], "relaxed_in": "r²SCAN+rVV10", "starting_structure": "a measured one from the Crystallography Open Database"}, "ground_state": {"method": "r²SCAN+rVV10", "program": "dft", "energy_above_hull_meV_per_atom": 0, "band_gap_eV": 5.23, "magnetic_order": "none"}, "notes_on_the_results": {"notes": ["Spin–orbit coupling doesn't change the gap in r²SCAN on this structure, and so is taken not to change HSE06's."], "on_the_method": {"known_error": "In our tests on 19 halides to which it gave over 6 eV, HSE06 was 2 eV narrower than the measured gap on average."}}, "run_times": {"this_property": ["HSE06 single point with band energies (24 atoms, 8 k-points, bands at 4 k-points): 33 s on 32 vCPUs (AMD EPYC).", "r²SCAN single point (24 atoms, 18 k-points): 18 s on 4 vCPUs (AMD EPYC).", "r²SCAN single point (24 atoms, 48 k-points): 11 s on 16 vCPUs (AMD EPYC).", "r²SCAN single point with band energies (24 atoms, 18 k-points, bands at 44 k-points): 17 s on 16 vCPUs (AMD EPYC).", "r²SCAN single point with band energies (24 atoms, 18 k-points, bands at 4 k-points): 17 s on 4 vCPUs (AMD EPYC).", "r²SCAN+SOC single point with band energies (24 atoms, 18 k-points, with a search for the band edges over many further k-points): 39 s on 16 vCPUs (AMD EPYC).", "Together these used 38 vCPU-minutes.", "Of these, the runs added for a study of the band edges with spin–orbit coupling (methods run: r²SCAN, r²SCAN+SOC) used 20 vCPU-minutes.", "A calculation may also rest on runs that weren't added for it."]}}